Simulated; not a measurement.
{"formula": "NaLiTa2Se4", "space_group": "P-3m1", "property": "refractive index and optical absorption", "method": {"name": "r²SCAN by independent particles, moved to HSE06's gap, without excitons, local fields, phonons or spin–orbit coupling", "program": "dft", "known_error": "In our tests on 54 crystals with direct gaps over 1.2 eV, it missed the refractive index measured below the gap by 3% on average, while Abbe numbers were about a quarter too high, and absorption near the edge was often only half the measured."}, "caution": "Some of these results are doubtful; see the notes after them.", "structure": {"cell": {"a": 3.52, "c": 14.232}, "sites": [["Na", "1a", 0, 0, 0], ["Li", "1b", 0, 0, 0.5], ["Ta", "2c", 0, 0, 0.2623], ["Se", "2d", "1/3", "2/3", 0.1466], ["Se", "2d", "1/3", "2/3", 0.3784]], "relaxed_in": "r²SCAN", "starting_structure": "a calculated one from the Open Quantum Materials Database"}, "values": {"refractive_index_at_long_wavelengths": 3.34, "electronic_permittivity": 11.2, "refractive_index_at_589_nm": 4.48, "refractive_index_at_589_nm_by_polarisation": {"across c": 4.95, "along c": 3.43}, "birefringence_at_long_wavelengths": 0.713, "birefringence_at_589_nm": 1.516, "abbe_number": null, "onset_of_direct_absorption_at_1_per_μm_eV": 1.73, "onset_above_band_gap_eV": 0.79, "onset_of_direct_absorption_at_10_per_μm_eV": 1.77, "direct_absorption_at_589_nm_per_μm": 22, "efficiency_of_an_ideal_solar_cell_0.5_μm_thick_by_direct_absorption_percent": 12.6}, "ground_state": {"method": "r²SCAN", "program": "dft", "energy_above_hull_meV_per_atom": 1, "magnetic_order": "none"}, "notes_on_the_results": {"notes": ["Every transition is moved up by 0.25 eV, which makes the least direct gap 1.73 eV, as in HSE06. The band gap in HSE06 is 0.94 eV, and without phonons nothing is absorbed between the two.", "The transition across r²SCAN's least direct gap, at H, is allowed: its Kane energy 2|p|²/m is 3.59 eV, as a mean over polarisations (5.4 across c and 0.00 along c). Several states lie at each end, and the Kane energy is summed over those at one end.", "Some polarisation reaches 1 per μm at 1.73 eV, and at 2.07 eV all of them do, a spread of 0.34 eV. By axis, it is first reached at 1.73 eV across c and 2.07 eV along c.", "Up to 9 eV, the mean ε₂, smoothed by 0.1 eV, has peaks of 15 at 2.4 eV, 12 at 5.1 eV and 11 at 5.8 eV.", "Light of 589 nm lies above the direct gap, so the index there is the real part of a complex one, which we haven't tested and which can change fast with the wavelength. The mean index doesn't rise from 656 nm to 486, where it is 4.26 and 3.37, so it has no Abbe number.", "Sunlight (AM1.5G) offers 51.2 mA/cm² above the band gap of 0.94 eV, of which a film 500 nm thick on a mirror, with no reflection at its front, absorbs 21.6 by direct transitions. With only the radiative loss of a perfect absorber with that gap, a film's efficiency would be 12.6%. With so indirect a gap a real film also absorbs with a phonon's help, as silicon does, and could be far more efficient.", "Spin–orbit coupling, which is left out, narrows the least direct gap by 0.23 eV, and may move the onsets by as much.", "The onsets share the error of HSE06's gap. In our tests on 27 semiconductors to which it gave under 1 eV, HSE06 missed the measured gap by 0.2 eV on average.", "The remaining notes are on the crystal's structure and ground state.", "At its size, the gap in r²SCAN is typically 20 to 40% too narrow, by our tests, and can be under half the real one."]}, "run_times": {"this_property": ["HSE06 single point with band energies (8 atoms, 144 k-points, bands at 3 k-points): 27 s on 16 vCPUs (AMD EPYC).", "HSE06 single point (8 atoms, 144 k-points): 13 s on 16 vCPUs (AMD EPYC).", "r²SCAN single point with independent-particle optics (8 atoms, 300 k-points, 92 bands, k·p interpolation between the k-points): 38 s on 4 vCPUs (Intel Xeon).", "r²SCAN single point with independent-particle optics (8 atoms, 300 k-points, 1 k-point for the optics, 22 empty bands): 12 s on 4 vCPUs (AMD EPYC).", "Together these used 14 vCPU-minutes."]}}